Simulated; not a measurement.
{"formula": "Y3Au3Sb4", "space_group": "I-43d", "property": "point defect", "of": {"defect": "C on Sb's site"}, "method": {"name": "HSE06 supercell at one k-point, with the atoms held where r²SCAN left them after a search in PBEsol, and corrected for its size", "program": "VASP 6.6.1, with our DFT code for the band gap and the permittivities, our DFT code for the step to the valence-band top, and pydefect 0.10.1 for the correction", "known_error": "Only two deep acceptors' levels were checked, which were 0.06 and 0.13 eV deeper than measured. Any check of this hybrid's levels against measurement, here or in the notes, used r²SCAN's step from the supercell's highest filled level to the valence-band top. None was repeated with the hybrid's own step, which is used here. That step is calculated in our DFT code, and is taken to be the same in VASP."}, "caution": "Some of these results are doubtful; see the notes after them.", "values": {"host_band_gap_eV": 0.97, "stable_charges": [1, -1], "further_charges_may_be_stable": true, "transition_levels": [{"charges": "+1/-1", "above_valence_band_eV": 0.76, "below_conduction_band_eV": 0.21}]}, "structure": {"cell": {"a": 9.908}, "sites": [["Y", "12a", 0.375, 0, 0.25], ["Au", "12b", 0.875, 0, 0.25], ["Sb", "16c", 0.0867, 0.0867, 0.0867]], "relaxed_in": "r²SCAN", "starting_structure": "a measured one from the Crystallography Open Database"}, "ground_state": {"method": "r²SCAN", "program": "our DFT code", "energy_above_hull_meV_per_atom": 0, "magnetic_order": "none"}, "notes_on_the_results": {"notes": ["Charges from +3 to −1 were calculated, in a supercell of 60 atoms whose images lie 9.9 Å apart. There, at one mean-value k-point, away from Γ, VASP relaxed 17 defect structures with PBEsol, and then, with r²SCAN, the best at each charge that the defect held. A relaxation stops, often at its first step in the second functional, once it is predicted to gain under 4 meV more in the first or 8 meV in the second, and that gain is counted. One that runs out of steps may have up to 50 meV left. The size correction (after Kumagai and Oba) uses a static permittivity of 31.", "VASP then ran HSE06 on four of the defect's structures and on the perfect cell, with the atoms held. Those are the states that were stable in r²SCAN or might become so, and the hybrid hasn't tested any other charge. The valence-band top is the perfect cell's highest level, moved by HSE06's own step from its k-point to the true top, and the gap of 1.0 eV is HSE06's by our DFT code. These values leave out spin–orbit coupling, which narrows the ground state's gap by 0.07 eV. The step from the perfect cell's highest filled level to the valence-band top is 0.14 eV, by two HSE06 runs in our DFT code on r²SCAN's structures: the perfect supercell at its one k-point, and the crystal's own cell on a k-mesh. Having only one k-point shifts that level, usually downwards through the exact exchange, and counting the step from it cancels that error.", "As the Fermi level rises through the gap, the defect's charge goes from +1 to −1. (+1/−1) lies 0.76 eV above the valence-band top and 0.21 eV below the conduction-band bottom. It takes more than one electron at once, but there the charge 0 lies 0.03 eV higher, so near that a negative U isn't shown.", "Counting from the valence-band top, the study from r²SCAN's energies, in the same gap, has (+1/−1) at 0.72 eV.", "At a charge of −1, it has 3 Au at 2.05 to 2.81 Å and 3 Y at 2.46 to 2.97 Å, where Sb had 3 Au at 2.78 Å and 6 Y at 3.39 to 3.47 Å (of which 3 Y are now 4.07 to 4.42 Å away), and lies 1.3 Å off the site, and one Au atom has moved 2.0 Å towards the defect's site. At a charge of +1, it has 1 Sb at 2.30 Å, 3 Y at 2.53 to 2.61 Å and 2 Au at 2.79 to 2.93 Å, where Sb had 3 Au at 2.78 Å and 6 Y at 3.39 to 3.47 Å (of which 3 Y are now 4.93 to 5.03 Å away and 1 Au is now 3.14 Å away), and lies 2.0 Å off the site.", "At a charge of +1 it has moved so far that it is really an interstitial beside a vacancy. Only the nearest neighbours are listed, so longer bonds may be left out.", "The remaining notes are on the crystal's structure and ground state.", "Without spin–orbit coupling, a narrow gap in r²SCAN of a compound of Sb, Te, Hg or Tl can be too wide as well as too narrow."]}, "run_times": {"this_property": ["Our DFT code, r²SCAN single point (20 atoms, 3×3×3 k-mesh): 10 s on 4 vCPUs (AMD EPYC).", "Our DFT code, HSE06 single point with band energies (20 atoms, 32 k-points, bands at 1 k-point): 2.7 min on 16 vCPUs (AMD EPYC).", "Our DFT code, r²SCAN single point with band energies (20 atoms, 32 k-points, bands at 4 k-points): 15 s on 4 vCPUs (AMD EPYC).", "Our DFT code, r²SCAN DFPT Γ-point phonons, permittivity and Born charges with their ground state (20 atoms, 4×4×4 k-mesh, further k-points of its own for the field's response): 4.9 min on 16 vCPUs (AMD EPYC).", "pydefect, finite-size charge corrections, 20 runs: 2 to 3 s each on 4 vCPUs, summing to 59 s.", "Our DFT code, HSE06 single point of the perfect supercell for the step to the valence-band top (60 atoms, 1 k-point): 25 s on 16 vCPUs (Intel Xeon).", "Our DFT code, HSE06 single point with band edges for the step to the valence-band top (20 atoms, 64 k-points): 47 s on 16 vCPUs (Intel Xeon).", "Its runs, timed or not, include those on the perfect crystal, and the semilocal search for the defect's structures."]}}